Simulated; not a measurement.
{"formula": "MgGaSn", "space_group": "P-1", "property": "Mössbauer parameters", "of": {"nucleus": "119Sn"}, "method": {"name": "r²SCAN", "program": "dft", "known_error": "In our tests its isomer shifts missed 27 measured ones by 0.12 mm/s on average, and its splittings were typically a quarter off, and too large for tin(II)."}, "notes": ["The parameters are for atoms at rest. Velocities are for the γ ray of 23.87 keV. The splitting has the sign of eQVzz, for the excited level's tabulated quadrupole moment Q of −132 mb (Stone, IAEA, INDC(NDS)-0833, 2021).", "The isomer shift is against CaSnO₃ or SnO₂, from the density at the nucleus by a straight line that is fitted to the measured shifts of 27 sites. How well it ranks similar crystals hasn't been tested.", "Spin–orbit coupling is left out, which can move the gradients at and beside Sn. In our tests it moved some heavy elements' by next to nothing, and Bi's in Bi₂Se₃ by over half.", "The remaining notes are on the crystal's structure and ground state.", "r²SCAN puts grey tin, the reference for Sn, about 0.1 eV per atom too far below white tin, the metal (against the real difference in Mehl et al., arXiv:2010.07168). So a metal's formation energy can be about 0.1 eV too high for each Sn atom, as our fit to measured intermetallics also finds, with a wide scatter. That changes its energy above the hull only where elemental Sn is a competing phase."], "caution": "The crystal's structure or ground state is in some doubt; see the notes after the results.", "values": {"sites": {"Sn": {"isomer_shift_mm_per_s": 2.35, "quadrupole_splitting_mm_per_s": -0.68, "Vzz_1e21_V_per_m2": 7.49, "asymmetry": 0.78, "Vzz_axis": "at 87° to its shortest bond (to Ga)"}}}, "structure": {"cell": {"a": 4.461, "b": 5.478, "c": 5.953, "alpha": 73.27, "beta": 80.01, "gamma": 79.82}, "sites": [["Mg", "2i", 0.1495, 0.1532, 0.1339], ["Ga", "2i", 0.3235, 0.6145, 0.158], ["Sn", "2i", 0.3036, 0.2211, 0.5927]], "relaxed_in": "r²SCAN", "starting_structure": "a calculated one from the Alexandria database"}, "ground_state": {"method": "r²SCAN", "program": "dft", "energy_above_hull_meV_per_atom": 120, "magnetic_order": "none"}, "notes_on_the_results": {"notes": ["By Löwdin's projections, Sn's valence shell holds 1.53 s and 2.81 p electrons, of which the p orbital along the axis of Vzz holds 0.85 electrons, and the two across it 0.98 each on average. These counts move charge from anions to cations, so they compare only between sites with like neighbours, and to about 0.03 electron. In our tests an imbalance of under 0.2 electron followed the gradient poorly. In a few test crystals an s electron was worth about +3.6 mm/s of shift, and a p electron −0.4.", "The remaining notes are on the crystal's structure and ground state.", "The crystal's relaxation moved far from the starting structure.", "Another structure of this formula, one built by analogy with a form of CaGaSn, in space group P6_3/mmc, lies 13 meV per atom below the crystal."]}, "run_times": {"this_property": ["r²SCAN single point with electric field gradients, 2 runs (6 atoms): 25 s (1,440 k-points) and 43 s (2,964 k-points) on 16 vCPUs (Intel Xeon).", "r²SCAN single point (6 atoms, 648 k-points): 21 s on 16 vCPUs (Intel Xeon).", "Together these used 24 vCPU-minutes."]}}